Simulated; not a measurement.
{"formula": "Na3U2VS6", "space_group": "C2/m", "property": "effective masses", "method": {"name": "r²SCAN without spin–orbit coupling or phonons, as the bare bands' conductivity masses, averaged over each edge's carriers at 300 K", "program": "The DFT code and BoltzTraP2 26.3.1"}, "notes": ["A carrier's mass is the harmonic mean over directions.", "The distance to the next band is the least at one k-point, among the states within 0.1 eV of the edge.", "The masses are averaged over magnetic domains.", "The moments are held in their order, which a real crystal may have lost at 300 K. Another order, even of nearly the same energy, can halve or double a heavy mass.", "Values are capped at 50 mₑ. A heavier mass is only rough, and the interpolation's noise can make it far too light.", "The magnetic cell is 4 times as large as the crystal's primitive cell. That folds the bands, so the next band can be the same one, brought from another wavevector.", "In reality an actinide's 5f bands are much changed by spin–orbit coupling and by correlation, which are left out, so the figures for any edge that is made of them are only a rough guide.", "The remaining notes are on the crystal's structure and ground state.", "A partly filled 5f shell has several states in r²SCAN, and a calculation can end in one that is up to 0.1 eV per atom above the lowest, with another gap and another ranking of the magnetic orders.", "The ground state's moments on uranium are the spins alone, without the orbital moments that spin–orbit coupling brings. The real moments on uranium, and their order, may be quite different, or they may vanish.", "r²SCAN puts the filled 5f levels of uranium too high and the empty ones too low, so the real gap may be much wider than r²SCAN's.", "r²SCAN can choose the wrong magnetic order, or give one to a crystal that really has none."], "caution": "Some of these results are doubtful; see the notes after them.", "values": {"electron_mass_mₑ": 24, "electron_masses_by_direction_mₑ": {"along a": 11, "along b": 29, "normal to the ab plane": "over 50"}, "electron_density_of_states_mass_mₑ": 16, "effective_density_of_conduction_states_at_300_K_per_cm3": 1.6e+21, "distance_to_the_next_conduction_band_of_its_spin_eV": 0.0, "hole_mass_mₑ": 7.4, "hole_masses_by_direction_mₑ": {"along a": 3.7, "along b": 8.1, "normal to the ab plane": "over 50"}, "hole_density_of_states_mass_mₑ": 6.4, "effective_density_of_valence_states_at_300_K_per_cm3": 4e+20, "distance_to_the_next_valence_band_of_its_spin_eV": 0.0}, "structure": {"cell": {"a": 6.754, "b": 11.805, "c": 7.012, "beta": 108.72}, "sites": [["Na", "2a", 0, 0, 0], ["Na", "4g", 0, 0.3335, 0], ["U", "4h", 0, 0.1663, 0.5], ["V", "2d", 0, 0.5, 0.5], ["S", "4i", 0.259, 0, 0.7249], ["S", "8j", 0.2349, 0.3413, 0.7257]], "relaxed_in": "r²SCAN", "starting_structure": "a calculated one from the Alexandria database"}, "ground_state": {"method": "r²SCAN", "program": "dft", "energy_above_hull_meV_per_atom": 19, "magnetic_order": "antiferromagnetic"}, "notes_on_the_results": {"notes": ["Electrons: 11.4 mₑ along a, 29.1 along b and 880 normal to the ab plane, with a harmonic mean of 24.3. Their density-of-states mass, with all bands and valleys, is 15.8 mₑ. At the edge's own wavevector, the next band of its spin lies 0.02 eV higher. Among the states within 0.1 eV of the edge, that vertical distance falls to zero.", "Holes: 3.68 mₑ along a, 8.07 along b and 100 normal to the ab plane, with a harmonic mean of 7.41. Their density-of-states mass, with all bands and valleys, is 6.37 mₑ. At the edge's own wavevector, the next band of its spin lies 0.18 eV lower. Among the states within 0.1 eV of the edge, that vertical distance falls to zero.", "The gap of these bands, 0.47 eV, is well under HSE06's, 1.06, so their edges may be other states than the real ones, or have other shapes.", "The real crystal may be a metal, without these band edges.", "The remaining notes are on the crystal's structure and ground state.", "In its magnetic order, a distortion strains the crystal by up to 0.7% and shifts atoms by up to 0.02 Å, which is averaged out in the structure that is given.", "The ground state's band edges weren't searched for again with spin–orbit coupling, so its gap with that may be too wide."], "on_the_method": {"known_error": "We have no test on magnets or on bands as narrow as its electrons' and holes', whose masses depend strongly on the functional, and whose real carriers often hop as small polarons."}}, "run_times": {"this_property": ["r²SCAN single point with band energies, 8 runs (48 atoms, 128 k-points, spin-polarised): from 5.8 min (bands at 1 k-point) to 19 min (bands at 160 k-points) on 16 vCPUs, summing to 84 min.", "BoltzTraP2, band interpolation and Boltzmann transport (48 atoms, 34 bands, 319 irreducible k-points): 6 s on 4 vCPUs (Intel Xeon).", "Together these used 22 vCPU-hours."]}}